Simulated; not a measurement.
{"formula": "RhIrP", "space_group": "F-43m", "property": "relaxed structure and formation energy", "method": {"name": "r²SCAN", "program": "our DFT code", "known_error": "On compounds other than oxides and halides in our tests, it missed measured formation enthalpies by 0.06 eV per atom and volumes by 1.6% on average. Its competing phases and elements may have used one too. Put on one zero, their energies agreed within 0.13 meV per atom in nine of ten, but about one magnetic run in fifty ended in another state."}, "notes": ["A learned potential took the relaxation's first steps, and DFT finished it. No distortion of lower symmetry was looked for, except any that an order of spins or orbitals brings, so the crystal may be unstable against one.", "The values with spin–orbit coupling rest on a further run, with no atom moved. All the others leave it out. In our tests on six compounds, our DFT code and VASP differed by 0.01 eV per atom on average in the coupling's effect on the formation energy.", "The hull is built from a list of measured and predicted phases of these elements, in the same method. Most of those were relaxed by a learned potential and then loosely by DFT, which in a few left the potential's cell as it was.", "In our tests the cohesive energies of 22 transition metals missed by 0.4 eV per atom on average, and a compound carries its elements' errors in proportion.", "The states at the Fermi level are averaged over about 0.1 eV.", "The formation energy is relative to fcc Rh, fcc Ir and black P (measured enthalpies usually start from red P or else from white P, which lies higher).", "Our list of phases has no other structure of this formula, so none was compared."], "structure": {"cell": {"a": 5.526}, "sites": [["Rh", "4a", 0, 0, 0], ["Ir", "4b", 0.5, 0.5, 0.5], ["P", "4c", 0.25, 0.25, 0.25]], "relaxed_in": "r²SCAN", "before_relaxation": {"source": "a calculated one from the Alexandria database", "space_group": "F-43m", "cell": {"a": 5.571}, "sites": [["Rh", "4a", 0, 0, 0], ["Ir", "4b", 0.5, 0.5, 0.5], ["P", "4c", 0.25, 0.25, 0.25]]}}, "values": {"formation_energy_eV_per_atom": -0.665, "energy_above_hull_meV_per_atom": 0, "cohesive_energy_eV_per_atom": 5.98, "band_gap_eV": 0.0, "states_at_fermi_level_per_eV_per_atom": 0.27, "unenhanced_sommerfeld_coefficient_mJ_per_K2_per_mol_of_atoms": 0.64, "density_g_per_cm3": 12.84, "volume_Å3_per_atom": 14.06, "magnetic_order": "none", "formation_energy_with_spin_orbit_eV_per_atom": -0.647, "band_gap_with_spin_orbit_eV": 0.0, "states_at_fermi_level_with_spin_orbit_per_eV_per_atom": 0.28, "dimensions_of_bonding": 3, "is_polar": false, "nearest_neighbours_Å": {"Ir–P": 2.39, "Rh–P": 2.39}, "neighbours": {"Rh": "4 P at 2.39 Å and 6 Ir at 2.76 Å [RhP₄ tetrahedron]", "Ir": "4 P at 2.39 Å and 6 Rh at 2.76 Å [IrP₄ tetrahedron]", "P": "4 Rh at 2.39 Å and 4 Ir at 2.39 Å [PRh₄Ir₄ cube]"}, "shortest_distances_of_other_pairs_Å": {"Rh–Rh": 3.91, "Ir–Ir": 3.91}, "lowest_mixture_of_other_formulas": [{"formula": "Ir2P", "space_group": "Fm-3m", "share_of_atoms": 0.5, "formation_energy_eV_per_atom": -0.475, "structure_is_from": "the Materials Project"}, {"formula": "Rh2P", "space_group": "Fm-3m", "share_of_atoms": 0.5, "formation_energy_eV_per_atom": -0.844, "structure_is_from": "the Materials Project"}], "energy_above_that_mixture_meV_per_atom": -5}, "notes_on_the_results": {"notes": ["Through its 4 P, Rh shares edges with 6 Ir, and corners with 12 Rh (Rh–P–Rh 109°) and 4 Ir. Through its 4 P, Ir shares edges with 6 Rh, and corners with 4 Rh and 12 Ir (Ir–P–Ir 109°).", "The relaxed crystal is itself among the listed phases, one from Alexandria.", "No lower state came from starting with parallel spins."]}, "run_times": {"relaxation_and_ground_state": ["The learned potential PET-MAD, first guess at the structure, which DFT may not use (3 atoms): 11 s on 4 vCPUs (Intel Xeon).", "Our DFT code, r²SCAN single point, 4 runs (3 atoms): from 5 s (9×9×9 k-mesh, light settings) to 7 s (9×9×9 k-mesh, spin-polarised, light settings) on 4 vCPUs (AMD EPYC), summing to 24 s.", "Our DFT code, r²SCAN relaxation, 2 runs (3 atoms, 4 steps): 8 s (1,024 k-points) and 11 s (17×17×17 k-mesh) on 4 vCPUs (AMD EPYC).", "Our DFT code, r²SCAN single point with band energies (3 atoms, 1,024 k-points, bands at 177 k-points): 9 s on 4 vCPUs (AMD EPYC).", "Our DFT code, r²SCAN single point with density of states (3 atoms, 15×15×15 k-mesh): 9 s on 4 vCPUs (AMD EPYC).", "Our DFT code, r²SCAN+SOC single point with density of states (3 atoms, 15×15×15 k-mesh): 10 s on 16 vCPUs (AMD EPYC).", "Together these used 7.5 vCPU-minutes."]}}